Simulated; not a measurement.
{"formula": "C18H38FeN14Ni", "space_group": "P-1", "property": "magnetic ground state among collinear orders", "method": {"name": "r²SCAN+rVV10", "program": "dft", "known_error": "On insulators without a U in our tests, it told rightly whether a magnet has a net moment or is an antiferromagnet in 124 of 135, missed measured ordered moments by 0.4 μB on average, and gave an order to 9 of 22 that really have none. Its competing phases and elements may have used any of our builds. Put on one zero, their energies agreed within 0.13 meV per atom in nine of ten, but about one magnetic run in fifty ended in another state."}, "notes": ["The moments are spins alone, and a site's is that within a sphere whose radius is about 0.4 of its atom's shortest bond.", "A label such as N4 counts that element's sites, in the structure's order.", "Without a U, the gap in r²SCAN+rVV10 of a compound with moments on an open d shell can be several times too narrow."], "caution": "Some of these results are doubtful; see the notes after them.", "values": {"magnetic_order": "ferromagnetic", "kind_of_order_is_decided_in_this_method": false, "net_moment_μB_per_formula_unit": 2.0, "magnetisation_T": 0.04, "site_moments_μB": {"Ni": 1.59, "N4": 0.05}, "list_of_orders": [{"order": "spins opposed in all of the Ni–Ni pairs at 8.59 Å, none at 8.68 Å and all at 9.27 Å", "energy_meV_per_magnetic_atom": -0.1}, {"order": "spins opposed in all of the Ni–Ni pairs at 8.59 Å, none at 8.68 Å and none at 9.27 Å", "energy_meV_per_magnetic_atom": -0.1}, {"order": "spins opposed in none of the Ni–Ni pairs at 8.59 Å, all at 8.68 Å and all at 9.27 Å", "energy_meV_per_magnetic_atom": -0.1}, {"order": "spins opposed in none of the Ni–Ni pairs at 8.59 Å, all at 8.68 Å and none at 9.27 Å", "energy_meV_per_magnetic_atom": -0.1}, {"order": "parallel spins", "energy_meV_per_magnetic_atom": 0}]}, "structure": {"cell": {"a": 8.593, "b": 8.748, "c": 9.27, "alpha": 91.85, "beta": 100.11, "gamma": 119.96}, "sites": [["Ni", "1a", 0, 0, 0], ["Fe", "1g", 0, 0.5, 0.5], ["C", "2i", 0.1289, 0.4341, 0.6446], ["C", "2i", 0.1567, 0.7402, 0.5824], ["C", "2i", 0.1553, 0.5198, 0.3731], ["C", "2i", 0.159, 0.7733, 0.0361], ["C", "2i", 0.225, 0.1267, 0.3162], ["C", "2i", 0.2576, 0.906, 0.1778], ["C", "2i", 0.3827, 0.1691, 0.957], ["C", "2i", 0.3898, 0.2142, 0.1184], ["C", "2i", 0.4092, 0.2214, 0.4278], ["N", "2i", 0.0281, 0.2566, 0.011], ["N", "2i", 0.1932, 0.0874, 0.867], ["N", "2i", 0.2097, 0.3917, 0.7338], ["N", "2i", 0.2379, 0.0656, 0.1708], ["N", "2i", 0.2535, 0.8898, 0.6355], ["N", "2i", 0.2501, 0.5288, 0.2926], ["N", "2i", 0.3835, 0.2368, 0.5803], ["H", "2i", 0.0919, 0.3382, 0.1102], ["H", "2i", 0.1031, 0.3252, 0.9368], ["H", "2i", 0.1256, 0.0098, 0.3581], ["H", "2i", 0.158, 0.651, 0.0598], ["H", "2i", 0.1736, -0.0082, 0.7879], ["H", "2i", 0.1831, 0.1832, 0.8125], ["H", "2i", 0.1725, 0.2172, 0.3009], ["H", "2i", 0.1948, 0.8381, 0.2669], ["H", "2i", 0.2288, 0.8189, 0.9451], ["H", "2i", 0.3019, 0.289, 0.5932], ["H", "2i", 0.3285, 0.1097, 0.6137], ["H", "2i", 0.3749, 0.3304, 0.1333], ["H", "2i", 0.4032, 0.9456, 0.2074], ["H", "2i", 0.4311, 0.0763, 0.9459], ["H", "2i", 0.4782, 0.2912, 0.9177], ["H", "2i", 0.4821, 0.1489, 0.4277], ["H", "2i", 0.4994, 0.3552, 0.4041], ["H", "2i", 0.5142, 0.3226, 0.6486], ["H", "2i", 0.4753, 0.7509, 0.815]], "relaxed_in": "r²SCAN+rVV10", "starting_structure": "a measured one from the Crystallography Open Database"}, "ground_state": {"method": "r²SCAN+rVV10", "program": "dft", "energy_above_hull_meV_per_atom": 139}, "notes_on_the_results": {"notes": ["By their coarse meshes of k-points, the list's energies can be several meV off.", "The magnetic order is undecided, since the lowest states are too close to rank with confidence. One of them has opposed spins and no net moment, and the values are for another. The spins lie 8.6 Å or more apart and hardly couple, so they would be paramagnetic at all but the lowest temperatures.", "No state is clearly lower than this one, of those found from nine collinear starts. The list's distances and energies, per Ni, are from rougher runs with fewer k-points, on the structure relaxed from parallel spins. With the full k-points, and relaxed only where that promised a gain, the best other state lies 0.1 meV per Ni lower. That is so slight that parallel spins are shown by convention. The gap depends on the order: in r²SCAN+rVV10 and on the same k-points, another state, with opposed spins and no net moment, has a gap that is 0.05 eV wider. The list leaves out further states, from 0.0 up.", "Removing the spin costs 1.7 eV with no atom moved, so that wasn't relaxed."]}}